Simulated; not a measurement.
{"formula": "AgCu2NbSe4", "space_group": "P-42m", "property": "electronic permittivity and Born charges", "method": {"name": "HSE06 perturbation theory, with the ions held, on the structure from r²SCAN+rVV10", "program": "dft", "known_error": "In our tests of HSE06 on 19 crystals without moments, the electronic permittivity was typically 2% from the measured one, and at worst 35% too low."}, "notes": ["The indices and the reflectance, at normal incidence, hold well below the gap and above the vibrations, and the polarisability is by Clausius and Mossotti's relation. A single permittivity is a mean over directions, and the single index and the reflectance follow from the mean electronic permittivity. The principal indices are listed lowest first, and the birefringence is their spread.", "Tensors have x along a and y in the plane of a and b, and a Born tensor is that of the atom at its site's listed position, with a row for each direction of the field.", "The structure's stability wasn't tested in HSE06.", "The remaining notes are on the crystal's structure and ground state.", "r²SCAN+rVV10 puts Cu's and Ag's filled d levels too high, so such a compound's gap is typically 0.6 to 1.1 eV too narrow, and can close."], "caution": "Some of these results are doubtful; see the notes after them.", "values": {"electronic_permittivity": 6.01, "refractive_index": 2.45, "principal_refractive_indices": [2.375, 2.49, 2.49], "birefringence": 0.115, "reflectance_below_the_gap": 0.177, "electronic_polarisability_Å3_per_formula_unit": 28.8, "electronic_permittivity_tensor": [[6.2, 0, 0], [0, 6.2, 0], [0, 0, 5.64]], "born_charges_e": [{"site": "Ag", "mean": 0.49, "tensor": [[0.47, 0, 0], [0, 0.47, 0], [0, 0, 0.53]]}, {"site": "Cu", "mean": 0.23, "tensor": [[0.06, 0, 0], [0, 0.38, 0], [0, 0, 0.25]]}, {"site": "Nb", "mean": 1.9, "tensor": [[2.02, 0, 0], [0, 2.02, 0], [0, 0, 1.64]]}, {"site": "Se", "mean": -0.71, "tensor": [[-0.73, -0.52, 0.53], [-0.52, -0.73, 0.53], [0.44, 0.44, -0.67]]}]}, "structure": {"cell": {"a": 5.649, "c": 6.034}, "sites": [["Ag", "1a", 0, 0, 0], ["Cu", "2f", 0.5, 0, 0.5], ["Nb", "1c", 0, 0, 0.5], ["Se", "4n", 0.2566, 0.2566, 0.274]], "relaxed_in": "r²SCAN+rVV10", "starting_structure": "a calculated one, made by putting other elements into a structure from the Materials Project or the Crystallography Open Database and relaxing it with the learned potential PET-OMat"}, "ground_state": {"method": "r²SCAN+rVV10", "program": "dft", "energy_above_hull_meV_per_atom": 0, "magnetic_order": "none"}, "notes_on_the_results": {"notes": ["Where the gap without exact exchange is narrow or closed, as it is here, HSE06's electronic permittivity can be far off."]}, "run_times": {"this_property": ["HSE06 single point (8 atoms, 36 k-points): 18 s on 16 vCPUs (AMD EPYC).", "HSE06 DFPT permittivity and Born charges with their ground state (8 atoms, 36 k-points, further k-points of its own for the field's response): 1.8 min on 16 vCPUs (AMD EPYC).", "Together these used 34 vCPU-minutes."]}}